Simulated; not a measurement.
{"formula": "Ba3SrMo2O9", "space_group": "P-3m1", "property": "infrared spectrum", "method": {"name": "r²SCAN+U (U = 2.7 eV on Mo), from the harmonic vibrations at Γ and the Born charges, with those charges from Berry phases, and with the electronic permittivity in PBEsol+U (U = 4.38 eV on Mo)", "program": "dft", "known_error": "In our tests of r²SCAN on 200 measured infrared and Raman lines of 41 crystals, half of the frequencies were within 1.6% and nine in ten within 7%, soft ones worst, but no intensity was compared with a measurement; none of those tests was on a magnet."}, "notes": ["By symmetry, the optical modes are 4A1g + 5Eg, seen in Raman spectra alone; 7A2u + 9Eu, seen in infrared spectra alone; and 2A1u + A2g, seen in neither.", "Only a few kinds of bond are examined in naming a mode's motion, so it may also stretch others.", "The lines are at their harmonic, transverse frequencies, and a negative one is imaginary. Stability away from Γ wasn't calculated. Intensities are areas, averaged over directions and for a mole of the formula as it's written. A relative one has the largest as 100, and is null where symmetry forbids the line. Brackets give the direction of the field that is absorbed. Only the main shares of the kinetic energy are given.", "The remaining notes are on the crystal's structure and ground state.", "The gap in r²SCAN+U may be too narrow, but a U on Mo or W can also open a gap in a crystal that is really a metal.", "r²SCAN+U can choose the wrong magnetic order, or give one to a crystal that really has none.", "A U can give moments to a compound with one d electron that really has none, as it does the metal SrVO₃, and VO₂, whose ions really pair."], "caution": "Some of these results are doubtful; see the notes after them.", "structure": {"cell": {"a": 5.96, "c": 7.452}, "sites": [["Ba", "1a", 0, 0, 0], ["Ba", "2d", "1/3", "2/3", 0.3006], ["Sr", "1b", 0, 0, 0.5], ["Mo", "2d", "1/3", "2/3", 0.8373], ["O", "3e", 0.5, 0, 0], ["O", "6i", 0.1787, 0.8213, 0.7034]], "relaxed_in": "r²SCAN+U (U = 2.7 eV on Mo)", "starting_structure": "a calculated one from the Alexandria database"}, "values": {"infrared_active_lines": 16, "strongest_line_cm-1": null, "as_calculated_for_the_unstable_structure": {"strongest_line_cm-1": 545, "its_intensity_km_per_mol": 5125, "total_intensity_km_per_mol": 17822, "highest_polar_longitudinal_frequency_cm-1": 785, "lines": [{"frequency_cm-1": -530, "symmetry": "Eu (⊥ c)", "relative_intensity": 3, "raman_active": false, "kinetic_energy": "O 99%", "motion": "stretches Mo–O"}, {"frequency_cm-1": -63, "symmetry": "A1u", "relative_intensity": null, "raman_active": false, "kinetic_energy": "O 100%"}, {"frequency_cm-1": 63, "symmetry": "Eu (⊥ c)", "relative_intensity": 16, "raman_active": false, "kinetic_energy": "O 56%, Ba 42%"}, {"frequency_cm-1": 66, "symmetry": "Eg", "relative_intensity": null, "raman_active": true, "kinetic_energy": "Ba 88%"}, {"frequency_cm-1": 78, "symmetry": "A2g", "relative_intensity": null, "raman_active": false, "kinetic_energy": "O 100%"}, {"frequency_cm-1": 82, "symmetry": "A1g", "relative_intensity": null, "raman_active": true, "kinetic_energy": "Ba 97%"}, {"frequency_cm-1": 93, "symmetry": "A2u (∥ c)", "relative_intensity": 3, "raman_active": false, "kinetic_energy": "Ba 90%"}, {"frequency_cm-1": 103, "symmetry": "Eu (⊥ c)", "relative_intensity": 20, "raman_active": false, "kinetic_energy": "Ba 71%, O 17%"}, {"frequency_cm-1": 120, "symmetry": "Eu (⊥ c)", "relative_intensity": 2, "raman_active": false, "kinetic_energy": "O 59%, Ba 32%"}, {"frequency_cm-1": 120, "symmetry": "A2u (∥ c)", "relative_intensity": 3, "raman_active": false, "kinetic_energy": "Ba 57%, Mo 28%"}, {"frequency_cm-1": 125, "symmetry": "Eg", "relative_intensity": null, "raman_active": true, "kinetic_energy": "O 76%, Mo 22%"}, {"frequency_cm-1": 180, "symmetry": "Eg", "relative_intensity": null, "raman_active": true, "kinetic_energy": "O 89%"}, {"frequency_cm-1": 180, "symmetry": "Eu (⊥ c)", "relative_intensity": 45, "raman_active": false, "kinetic_energy": "Sr 67%, O 31%"}, {"frequency_cm-1": 210, "symmetry": "A2u (∥ c)", "relative_intensity": 15, "raman_active": false, "kinetic_energy": "Sr 78%, O 18%"}, {"frequency_cm-1": 220, "symmetry": "A1u", "relative_intensity": null, "raman_active": false, "kinetic_energy": "O 100%"}, {"frequency_cm-1": 232, "symmetry": "A1g", "relative_intensity": null, "raman_active": true, "kinetic_energy": "Mo 77%, O 22%"}, {"frequency_cm-1": 234, "symmetry": "Eu (⊥ c)", "relative_intensity": 45, "raman_active": false, "kinetic_energy": "Mo 43%, O 42%"}, {"frequency_cm-1": 304, "symmetry": "Eg", "relative_intensity": null, "raman_active": true, "kinetic_energy": "Mo 66%, O 33%"}, {"frequency_cm-1": 318, "symmetry": "A2u (∥ c)", "relative_intensity": 26, "raman_active": false, "kinetic_energy": "O 62%, Mo 33%"}, {"frequency_cm-1": 351, "symmetry": "Eu (⊥ c)", "relative_intensity": 15, "raman_active": false, "kinetic_energy": "O 90%"}, {"frequency_cm-1": 391, "symmetry": "A2u (∥ c)", "relative_intensity": 0, "raman_active": false, "kinetic_energy": "O 94%"}, {"frequency_cm-1": 392, "symmetry": "A1g", "relative_intensity": null, "raman_active": true, "kinetic_energy": "O 83%, Mo 15%"}, {"frequency_cm-1": 395, "symmetry": "Eu (⊥ c)", "relative_intensity": 2, "raman_active": false, "kinetic_energy": "O 93%"}, {"frequency_cm-1": 531, "symmetry": "A2u (∥ c)", "relative_intensity": 47, "raman_active": false, "kinetic_energy": "O 93%", "motion": "stretches Mo–O"}, {"frequency_cm-1": 545, "symmetry": "Eu (⊥ c)", "relative_intensity": 100, "raman_active": false, "kinetic_energy": "O 96%", "motion": "stretches Mo–O"}, {"frequency_cm-1": 549, "symmetry": "Eg", "relative_intensity": null, "raman_active": true, "kinetic_energy": "O 95%", "motion": "stretches Mo–O"}, {"frequency_cm-1": 770, "symmetry": "A2u (∥ c)", "relative_intensity": 6, "raman_active": false, "kinetic_energy": "O 99%", "motion": "stretches Mo–O"}, {"frequency_cm-1": 812, "symmetry": "A1g", "relative_intensity": null, "raman_active": true, "kinetic_energy": "O 94%", "motion": "stretches Mo–O"}]}}, "ground_state": {"method": "r²SCAN+U", "program": "dft", "energy_above_hull_meV_per_atom": 35, "magnetic_order": "antiferromagnetic"}, "notes_on_the_results": {"notes": ["HSE06 gave no electronic permittivity. In HSE06 the crystal doesn't keep its magnetic order. So PBEsol stood in for HSE06, with a U of 4.38 eV on Mo. In our tests PBEsol+U's value was 8 to 34% above HSE06's in seven magnets, and 81% in one with a narrow gap, so it doesn't compare well with another crystal's in HSE06.", "No line or strength counts as a value, since the structure is unstable.", "The Born charges, as means over directions and each element's atoms, are 2.70 for Ba, 3.29 for Sr, 6.32 for Mo and −2.67 for O. A line's dipole needn't follow from the mean Born charges, since their principal values run from 1.87 to 3.07 for Ba and from −5.06 to −1.57 for O.", "An imaginary frequency means that in r²SCAN+U the crystal would distort along that vibration. Moving the atoms along the vibration at 530i cm⁻¹ would lower the space group to Cm or C2, or further, depending on how its components are combined.", "The remaining notes are on the crystal's structure and ground state.", "Started from a learned potential's guess instead, DFT relaxes the crystal into another form, with space group C2 and 15.29 Å³ per atom, which is 13 meV per atom lower, and which the energy above the hull doesn't count."]}, "run_times": {"this_property": ["r²SCAN+U finite-difference Γ-point phonons with their ground state (30 atoms, 81 k-points, spin-polarised): 11 min on 16 vCPUs (AMD EPYC).", "r²SCAN+U single point with Berry-phase polarisation, 13 runs (30 atoms, 147 k-points, spin-polarised): 27 s to 3.6 min each on 16 vCPUs, summing to 28 min.", "HSE06 single point (30 atoms, 36 k-points, spin-polarised): 19 min on 16 vCPUs (AMD EPYC).", "PBEsol+U single point, 2 runs (30 atoms, 36 k-points, spin-polarised): 15 to 16 s each on 4 vCPUs (AMD EPYC).", "PBEsol+U single point (30 atoms, 144 k-points, spin-polarised): 18 s on 16 vCPUs (Intel Xeon).", "PBEsol+U search for the lowest filling of the orbitals (30 atoms, 9 k-points, spin-polarised, light settings): 60 s on 4 vCPUs (AMD EPYC).", "PBEsol+U single point with band energies, 3 runs (30 atoms, 144 k-points, spin-polarised): from 14 s (bands at 15 k-points) to 29 s (bands at 52 k-points) on 16 vCPUs (AMD EPYC), summing to 66 s.", "PBEsol+U DFPT permittivity and Born charges with their ground state (30 atoms, 81 k-points, further k-points of its own for the field's response, spin-polarised): 2.5 min on 16 vCPUs (AMD EPYC).", "Together these used 17 vCPU-hours."]}}